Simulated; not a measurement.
{"formula": "Sr3CaO4", "space_group": "Pm-3m", "property": "orbital make-up of the electronic states", "method": {"name": "r²SCAN, with Löwdin's projections of the states", "program": "our DFT code", "known_error": "In our tests on 61 crystals, our DFT code and VASP agreed within 0.05 eV on a centre and 1 point on a share nine times in ten, but another choice of orbitals often changes a share by 10 to 60% of itself, and typically moves a centre by 0.1 eV, or by 0.3 for an early metal's d and 0.7 for a metal's p."}, "notes": ["Our DFT code projects the states on free atoms' orbitals, made orthogonal by Löwdin's method, and our own script averages over energy, so counts and shares are approximate.", "A shell's centre is the mean energy of the middle 80% of its filled states, over all its element's atoms, and its marks are the means around their 10% and 90% points. Its count includes its share of the bonds, so a formally empty shell has one too.", "What a shell has below the lowest energy that is counted, as in the 2s bands of N, O and F, is left out, so its count can be short.", "Energies are from the valence-band top, and states are counted down to −12 eV. A shell may have gaps between its marks, so its centre is a mean and needn't be a level. Weight in a distant band can pull a mark far out, and the centre too.", "The shares of the highest filled and the lowest empty state are means over any states that are degenerate with them. Those within 0.3 eV can differ, since a flatter band nearby can outweigh that state.", "The rest of the states lies in shells that aren't named, such as most elements' outer s, or in no orbital, as between the atoms. Most metals' empty p shells aren't projected on, so their neighbours' counts and shares take in part of that weight.", "The empty d shells of Sr and Ca are projected on for the shares, and not for the counts.", "The d shells of Sr and Ca are wide enough to take in part of the neighbours' states, so their weight in the filled states can be too high.", "The remaining notes are on the crystal's structure and ground state.", "The gap in r²SCAN is typically 20 to 30% too narrow, by our tests."], "caution": "The crystal's structure or ground state is in some doubt; see the notes after the results.", "structure": {"cell": {"a": 5.082}, "sites": [["Sr", "3c", 0, 0.5, 0.5], ["Ca", "1a", 0, 0, 0], ["O", "1b", 0.5, 0.5, 0.5], ["O", "3d", 0.5, 0, 0]], "relaxed_in": "r²SCAN", "starting_structure": "a calculated one from the Materials Project"}, "values": {"filled_shells": {"O 2p": {"electrons_per_atom": 5.4, "centre_eV": -0.87, "lower_mark_eV": -1.6, "upper_mark_eV": -0.3}}, "shares_within_0.3_eV_of_the_valence_band_top_percent": {"O 2p": 91, "Sr 4d": 4, "Ca 3d": 1, "the rest": 4}, "shares_within_0.3_eV_of_the_conduction_band_bottom_percent": {"Sr 4d": 70, "Ca 3d": 28, "O 2p": 1}, "shares_of_the_highest_filled_state_percent": {"O 2p": 97, "the rest": 3}, "shares_of_the_lowest_empty_state_percent": {"Sr 4d": 72, "Ca 3d": 28}}, "ground_state": {"method": "r²SCAN", "program": "our DFT code", "energy_above_hull_meV_per_atom": 37, "magnetic_order": "none"}, "notes_on_the_results": {"notes": ["The remaining notes are on the crystal's structure and ground state.", "Another structure of this formula, one from Alexandria in space group Cmmm, lies 11 meV per atom below the crystal."]}, "run_times": {"this_property": ["Our DFT code, r²SCAN single point with density of states, 2 runs (8 atoms, 5×5×5 k-mesh, 11×11×11 k-mesh for the density of states): 8 to 10 s each on 4 vCPUs (AMD EPYC).", "Of these, the runs added for the analysis of the shells (methods run: r²SCAN) used 32 vCPU-seconds.", "Of these, the runs added for the analysis of the band edges (methods run: r²SCAN) used 40 vCPU-seconds.", "A calculation may also rest on runs that weren't added for it."]}}